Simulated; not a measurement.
{"formula": "Ta2AlC", "space_group": "P6_3/mmc", "property": "relaxed structure and ground state", "method": {"name": "BLYP", "program": "dft", "in_general": "The crystal is relaxed with density functional theory in a plane-wave PAW code, using BLYP, a GGA functional, with spin. DFT starts from a learned potential's guess (PET-MAD or PET-OMat) where that lies near the starting structure, and from the starting structure too where the guess goes far. A few collinear magnetic orders are tried wherever a moment survives, and the relaxation keeps the starting symmetry unless such an order lowers it. All this is at 0 K, for perfectly ordered crystals, without zero-point energy, spin–orbit coupling, a Hubbard U or long-range dispersion forces."}, "structure": {"cell": {"a": 3.136, "c": 13.992}, "sites": [["Ta", "4f", "1/3", "2/3", 0.5905], ["Al", "2c", "1/3", "2/3", 0.25], ["C", "2a", 0, 0, 0]], "relaxed_in": "BLYP", "starting_structure": "a calculated one from the Materials Project", "before_relaxation": {"space_group": "P6_3/mmc", "cell": {"a": 3.08, "c": 13.933}, "sites": [["Ta", "4f", "1/3", "2/3", 0.5899], ["Al", "2c", "1/3", "2/3", 0.25], ["C", "2a", 0, 0, 0]]}}, "values": {"volume_Å3_per_atom": 14.9, "density_g_per_cm3": 11.17, "formation_energy_eV_per_atom": -0.483, "band_gap_eV": 0.0, "magnetic_order": "none"}, "notes_on_the_results": {"notes": ["Relaxed Ta₂AlC: space group P6_3/mmc, 8 atoms in the primitive cell, 14.90 Å³ per atom, 11.17 g/cm³", "Neighbours: Ta has 3 C at 2.21 Å, 3 Al at 2.87 Å and 9 Ta (3 at 3.11 and 6 at 3.14 Å). Al has 6 Ta at 2.87 Å and 6 Al at 3.14 Å [anticuboctahedron]. C has 6 Ta at 2.21 Å [CTa₆ octahedron].", "Formation energy: −0.483 eV per atom, from bcc Ta (space group Im-3m), fcc Al (space group Fm-3m) and graphite (space group P6_3/mmc).", "Magnetism: no moments. No lower state came from starting with parallel spins.", "Band gap (BLYP): none, so it is a metal. The density of states at the Fermi level, averaged over about 0.1 eV, is 0.38 per eV per atom."]}, "run_times": {"this_calculation": ["BLYP single point, 5 runs (8 atoms): from 3 s (363 k-points, light settings) to 5 s (1,024 k-points) on 4 vCPUs (AMD EPYC), summing to 21 s.", "BLYP relaxation, 2 runs (8 atoms): 5 s (432 k-points, 6 steps) and 8 s (1,024 k-points, 4 steps) on 4 vCPUs (AMD EPYC).", "BLYP single point with band energies (8 atoms, 441 k-points, bands at 164 k-points): 7 s on 4 vCPUs (AMD EPYC).", "Together these used 2.7 vCPU-minutes."]}}